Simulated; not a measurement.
{"film": "Mo", "face": "Mo(321)", "precursor": "Mo(N(CH3)2)4", "co_reactants": ["O2"], "about": "A calculated cycle of thermal atomic layer deposition (ALD), in growth on one face of the film itself, so it says nothing of nucleation on another material. Its values are calculated, and use a measurement only where they say so. The precursor and the process may never have been tried, and volatility wasn't calculated. * marks an adsorbed species, (g) a gas and (s) a solid. Formulas show which atoms are joined, and no multiple bonds.", "caveat": "In rev-vdW-DF2's tests of this slab with Cl, CO and an adatom, a finer k-mesh than the energies' moved an energy of adsorption by up to 0.02 eV (0.9%), a wider cell (where the site was the same) by 0.010 eV (0.5%), and more held layers by 0.007 eV (0.4%), where the percentages are of those energies' mean size.", "series": ["Thermal ALD on Mo(321) with O2, in which the metal's precursor changes", "Thermal ALD on Mo(321) from Mo(N(CH3)2)4, in which the co-reactant changes", "Thermal ALD from Mo(N(CH3)2)4 and O2, in which the film or its face changes"], "conditions": "Mo(N(CH3)2)4 at 10 Pa for 2 s, then O2 at 100 Pa for 10 s, each followed by 5 s in vacuum.", "method": {"slab": "The slab was cut from the crystal at rev-vdW-DF2's lattice (a = 3.149 Å), and is 8.2 Å thick, with its lowest 45% of atoms held. It has narrow (110) terraces, between close-packed steps.", "dft": "Plane-wave PAW DFT in our DFT code. Each adsorbed fragment and each step was calculated alone on a slab about 11 to 14 Å wide. Learned potentials proposed poses and paths, and rev-vdW-DF2 gave the structures and the adsorbates' harmonic vibrations. r²SCAN+rVV10, optB88-vdW and RPBE are single points on those. optB88-vdW is close kin to rev-vdW-DF2, so their agreement shows little. RPBE has no dispersion, and can leave a molecule unbound on those structures, which acts as a false barrier to its landing, so its kinetics means little for bulky precursors.", "network": "The steps were listed by rule: the loss of each ligand, the scissions of small fragments, chosen transfers of H and of ligands, and the ways to volatile products. A step outside that list may be faster. A metal complex or silane that any of our cycles doses is taken only in the pose in which it lands, even where a step makes it on the face. Some have a form that is lower by 0.2 to about 2 eV, so such a step can be far too slow. A larger ligand breaks down only by the one or two routes that a rough search with the learned potential PET-MAD found easiest, and takes H in one order. That choice matters: for one Ru precursor, adding other cycles' carbon fragments cut the growth 7 to 600 times, and the precursor's own deposition thousands of times.", "rates": "Harmonic transition-state theory, on the adsorbates' own modes less a saddle's lowest, with those under 50 cm⁻¹ raised to that, and ideal gases with their full entropy. There's no tunnelling, and equivalent paths count once. Diffusion and a molecule's landing in its adsorbed state are assumed to have no barrier. An atom joins or leaves a solid, with no barrier, as a bare adatom. On a flat face a lone one usually lies well above the solid, so the last ligand may leave more easily at a real step or island. A metal atom can also do so with one of the face's O, as at a kink, and in a further run with one halogen. Either can give etching, which may or may not be real. Where DFT's layers of a compound film's own elements, or of Al or Zn, gather into islands, atoms also pass straight between those and the solids, which can speed etching as well as growth, though a step's values are a lone adatom's. Other atoms first have to leave theirs.", "simulation": "Our own mean-field rate equations, with 15 sites a nm² and nothing fitted to measurements, ran from the clean face for up to 100 cycles. Residues can go on building up for thousands, so even a growth that isn't marked as still changing may later fall, or stop. By-products never return, one with a metal, Si or B but no C or H leaves no faster than its vapour pressure in that functional allows (where it isn't also a reactant, and the calculated solids and 100 Pa of O2 can make it up; RPBE's is often many powers of ten above the others', and can give false etching), and the face keeps its structure. In a cycle, residues stay on top and block the face, and a solid that their chemical potentials favour is only noted. The precursor was also run by itself, on the steps that all its cycles on this face share, and once more with its metal's carbides, nitrides, oxides and phosphides free to grow and one atomic layer of the film within reach. Any carbon of its own can also become graphite, with no barrier, in a third such run, and in no other. In those three its own O, and its N except on a nitride, are crowded as its other fragments are. No other solid has a surface of its own, so the model can miss the growth of an oxide that ends a real window. The cycles ended sooner only where they repeated exactly, or were very slow to integrate. Any others are marked as still changing if their deposit varied by over 5% plus 0.005 atoms a nm² in the last 30, unless they swing. A swing's mean can depend on the time steps. Bare foreign adatoms that are under 1e-20 a site name no solid, unless the face also holds islands of them, or bare carbon chains.", "crowding": "A fragment's binding weakens as in DFT's layers of it, or of one with the same two or more atoms other than H, and steeply beyond the densest, which a small cell can make too sharp for a large ligand. Any other, and NH3, is raised by the layer's spreading pressure times its van der Waals footprint, and if it's volatile by at most its binding. Any attraction in DFT's layers is left out, unless single atoms gather into islands. A gas with a calculated vapour pressure counts as volatile above 1e-4 Pa, a sharp switch that can itself start or stop the growth. Only this cycle's own layers lend their curves, so another cycle on this face may crowd the same fragment differently. A molecule that may lie on top of the layer takes almost no room, so one that evaporates slowly can pile up past a layer. A metal complex's saddle is raised as its reactants are, and any other by the mean of its two sides. There are no hydrogen bonds between unlike species, so NH3 and H2O are hindered too much. In 5678 of our rev-vdW-DF2 calculations of a fragment or a saddle in a layer of another, made after this rule was chosen, the mean rise was 0.52 eV, and 0.80 eV by this rule, whose mean error was 0.50 eV (77% of the rises' mean size). 40% of those layers were of O, CO, Cl or F, and 75% on pure metals. A full layer can jam, since a step's products need their whole size in it, which can give a false lack of growth. Growth can be very sensitive to those sizes: making one residue 7% smaller cut one cycle's a hundredfold, and giving fragments that differ only in H their own sizes, in place of one, moved some onsets by over 200 K, in several functionals alike. The model also assumes that H crowds only H, that bare metal atoms crowd only each other, that a co-reactant's own O, N, halogen, Si, B, Al or Zn species crowd only each other (but for O beside a halide or oxide precursor), and that all the rest crowd each other. In DFT's layers those groups do crowd each other. The assumption stands in for a real layer's defects and for reactions on top of it, so the groups' amounts can add up to more than a real face holds. One further run has a single group. Where a layer was calculated in two cells, and its lone fragment binds more strongly in the wider one than in the narrower, that gain is left out, as is any smaller repulsion."}, "checks_against_measurements": ["This model missed our pass mark against published processes (70% of each outcome right, and temperatures within 50 K, better than guessing their median and 75% in order). So did an earlier version, whose cases guided its changes. It ran at its own doses, on flat faces, and is fitted to no case, but wasn't built blind to any. Growth counted, self-limited or not, at any temperature that the paper tried, unless one foreign solid stayed favoured. The figures are rev-vdW-DF2's. Its new cases are too few for a pass. Of 6 processes that grew the metal, it grew it in 3, but all of those are just old cases with one more dose. In 6 that grew an oxide or a nitride, it grew no metal, but nothing else either. For 7 precursors, its temperatures of decomposition were a mean 219 K from the published ones (42% of the absolute temperature; +162 K with its sign), or 120 K (23%; +40 K) if their carbon can become graphite, against 85 K for guessing their median. Many of the published ones are only upper bounds, and one is disputed. On the old cases, which are no test of the changes, it grew the metal in 19 of the 24 that did (RPBE in 4, and rev-vdW-DF2 in 2 if every adsorbate crowds every other), and wrongly in 3 of the 11 that didn't. It was off by 78 K (16%; +58 K) in 18 lowest reported temperatures of growth, against 47 K for guessing, and by 267 K (50%; +255 K) in 8 of decomposition, or 126 K (24%; +37 K) with graphite, against 86 K. Temperatures outside 50 to 650 °C count as those ends, and without graphite 9 of the 15 precursors didn't decompose below 650 °C. Most of the processes that grew the metal burn the ligands of Ru, Rh or Ir, and none confirms the model's growth from a chloride, or of a silicide or an aluminide.", "The model also missed our pass mark on published processes for Co, Cu, Ni, Pt, W and four nitrides, with no silicide or aluminide among them. They were listed beforehand, but the model was then changed after runs on closely related cycles, and a few weren't calculated. In rev-vdW-DF2 it grew the metal in 13 of 15 that did (7 if every adsorbate crowds every other, and 4 in RPBE), though two of those were only a Cu precursor's own decomposition. The count stayed at 13 until more of nitrogen's steps were added, which made it 14, but that came after these results had been seen, so the gain is no test. It grew the metal in just 2 of 12 more that had been set aside as poorer tests. It grew a conducting nitride in 2 of 10 that did, and only from 450 °C. Of 28 that gave an oxide, another nitride or nothing, it wrongly grew the conductor in 11 (4 with that crowding), and nothing in 14. With O₂ or O₃ as the only co-reactant, all 12 processes of Co, Cu, Ni and W really gave oxides, but it gave the metal in 7. It was off by a mean 122 K (23% of the absolute temperature; +89 K with its sign) in 11 lowest reported temperatures of growth, most of all on the nitrides, against 79 K for guessing their median. In 11 temperatures of decomposition, many only bounds and none on Cu or Ni, it was off by 264 K (51%; +264 K), or 135 K (26%; +84 K) with graphite, against 66 K. Those figures count as 650 °C the 2 that didn't grow below that, and the 7 that didn't decompose (1 with graphite).", "Against the tabulated enthalpies of 26 whole reactions of 12 precursors (halides, carbonyls and RuO₄), for each molecule of precursor, the mean absolute error was 1.57 eV (47% of the mean size) in rev-vdW-DF2, 1.59 (47%) in r²SCAN+rVV10, 1.94 (57%) in optB88-vdW and 1.76 (52%) in RPBE. Every one was too far uphill in every method, so the methods' spread doesn't show this error. VASP repeated three of them in all but RPBE, and was a further 0.05 to 0.36 eV uphill (2% to 13% of the error). In rev-vdW-DF2, 93 differences between them of over 0.3 eV (5.1 on average) were 15% off, and 95% had the right sign. So rev-vdW-DF2 missed our pass mark (0.5 eV and 15%). For 3 that burn two precursors' ligands, the mean absolute error was 5.53 eV (8.9% of the mean size) in rev-vdW-DF2, 4.46 (7.1%) in r²SCAN+rVV10, 5.67 (9.1%) in optB88-vdW and 4.88 (7.8%) in RPBE. So rev-vdW-DF2 missed our pass mark (the same).", "Against 15 barriers of small molecules on Ru, Rh, Ir and NiAl, derived from measurements (three are those of functionals that match molecular beams, one of them RPBE), the mean absolute error was 0.41 eV (46% of the mean size) in rev-vdW-DF2, 0.50 (55%) in r²SCAN+rVV10, 0.35 (39%) in optB88-vdW and 0.16 (18%) in RPBE. On average rev-vdW-DF2 put the 7 from the gas 0.56 eV (77%) too low, the 5 splittings on the surface 0.29 eV (31%) too low and the 3 recombinations 0.28 eV (22%) too high. In rev-vdW-DF2, 29 differences between them of over 0.2 eV (0.87 on average) were 58% off, and 86% had the right sign. So rev-vdW-DF2 missed our pass mark (0.2 eV and 25%, with differences under 50% off and 85% right in sign). RPBE met it. Trends between faces are barely tested. No measured case had a halogen, a precursor or a large ligand, or was on Mo or a silicide.", "Against 9 binding energies of H, O and small molecules on Ru, Rh and Ir, derived from measurements, the mean absolute error was 0.33 eV (29% of the mean size) in rev-vdW-DF2, 0.49 (43%) in r²SCAN+rVV10, 0.33 (29%) in optB88-vdW and 0.29 (25%) in RPBE. In rev-vdW-DF2, all of them were too strong. RPBE's error is mostly that of NH₃ and two alkanes, which it binds too weakly or not at all. In rev-vdW-DF2, 7 differences between them of over 0.2 eV (0.61 on average) were 25% off, and 100% had the right sign. So rev-vdW-DF2 missed our pass mark (0.2 eV and 25%, with differences under 50% off and 85% right in sign). Trends between faces are barely tested. No measured case had a halogen, a precursor or a large ligand, or was on Mo or a compound."], "this_network": {"fragments": 71, "steps": {"with a saddle": 136, "with no saddle on their lowest proposed path": 4, "with an estimated top": 1}, "layers": 17}, "how_steps_are_given": "Each functional's list is the reaction energy and the barrier (electronic, in eV), and log10 of the rate constant per second at 200, 300 and 400 °C. All are for the bare face, and count from reactants that lie apart, so crowding changes them. A rate is the constant times each reactant's coverage, and a landing's is for one site at its dose's pressure. The bonds and the prefactor are rev-vdW-DF2's, and the prefactor goes with the electronic barrier at 300 °C. The lists of fastest steps rank only scissions, chosen transfers and desorption, and not additions or most other reverse steps, which may be faster.", "cycle": {"simulation": "rev-vdW-DF2's at 375 °C", "outcome": "self-limited growth", "its last cycle's balance for each Mo atom, to two figures, without traces but with side reactions, which an endless supply of gas can make huge": "Mo(N(CH3)2)4(g) + 6.9 O2(g) → Mo(s) + 0.13 CH3NCH2(g) + 6 CO2(g) + 1.7 CO(g) + 12 H2(g) + 1.9 N2(g)", "route": "One closed route along that cycle's net flows, for one unit of Mo. Others run beside it, so its net reaction needn't be the balance.", "net": {"reaction": "Mo(N(CH3)2)4(g) + 8 O2(g) → Mo(s) + 8 CO2(g) + 12 H2(g) + 2 N2(g)", "electronic energy, and free energy at 200, 300 and 400 °C with each gas at 1 bar, in eV": {"rev-vdW-DF2": [-28.77, -38.43, -39.98, -41.57], "r²SCAN+rVV10": [-27.41, -37.06, -38.62, -40.21], "optB88-vdW": [-28.92, -38.58, -40.13, -41.72], "RPBE": [-29.34, -38.99, -40.55, -42.13]}, "agreement": "The functionals agree on the sign at 300 °C, where they differ by up to 1.93 eV, or 5% of its mean size.", "by_other_methods": {"about": "Enthalpy at 298 K, partly from measurement. The gases and the solid's free atoms are in each method, in Gaussians, with rev-vdW-DF2's vibrations. The atoms condense by their elements' measured enthalpies of sublimation (CRC Handbook, 2000), and a compound forms from its elements in rev-vdW-DF2. It has no spin–orbit coupling, whose lowering of a heavy atom would put deposition further downhill. No rate or simulation uses it. Against the tabulated enthalpies of 12 reductions of gaseous halides and oxides by H₂, the mean absolute error was 0.46 eV (20% of the mean size) in ωB97M-V, 0.55 (23%) in ωB97M(2) and 0.35 (15%) in CCSD(T). So ωB97M-V missed our pass mark (0.5 eV and 15%). On the 26 reactions by which the slabs' methods were checked, the mean absolute error was 0.72 eV (21% of the mean size) in ωB97M-V, 0.85 (25%) in ωB97M(2) and 0.32 (9.4%) in CCSD(T). On the 3 that burn ligands, the mean absolute error was 1.68 eV (2.7% of the mean size) in ωB97M-V, 1.68 (2.7%) in ωB97M(2) and 0.32 (2.1%) in CCSD(T) (on the 1 that gave a value). No scored case had Rh or Ir.", "enthalpy_at_25_°C_eV": {"CCSD(T)": -33.63, "ωB97M-V": -32.72, "ωB97M(2)": -32.93}}}, "doses": [{"dose": "Mo(N(CH3)2)4", "sum": "Mo(N(CH3)2)4(g) → Mo(s) + 12 H2(g) + 2 N2(g) + 8 C*", "steps": [{"step": "Mo(N(CH3)2)4(g) → Mo(N(CH3)2)4*", "rev-vdW-DF2": [-4.31, 0.0, 3.7, 3.6, 3.6], "r²SCAN+rVV10": [-4.8, 0.0, 3.7, 3.6, 3.6], "optB88-vdW": [-4.26, 0.0, 3.7, 3.6, 3.6], "RPBE": [-0.95, 0.0, 3.7, 2.9, 1.7]}, {"step": "Mo(N(CH3)2)4* → Mo(N(CH3)2)3* + N(CH3)2*", "note": "Its lowest proposed path had no saddle. Any further barrier is the height of a pose on that path over the lowest one.", "rev-vdW-DF2": [-2.25, 0.08, 11.8, 12.0, 12.0], "r²SCAN+rVV10": [-2.41, 0.04, 12.2, 12.3, 12.3], "optB88-vdW": [-2.2, 0.1, 11.6, 11.8, 11.9], "RPBE": [-2.38, 0.15, 11.1, 11.4, 11.5], "log10_prefactor": 12.7}, {"step": "Mo(N(CH3)2)3* → Mo(N(CH3)2)2* + N(CH3)2*", "rev-vdW-DF2": [-1.23, 0.03, 12.6, 12.7, 12.7], "r²SCAN+rVV10": [-1.22, 0.02, 12.6, 12.7, 12.7], "optB88-vdW": [-1.25, 0.02, 12.7, 12.7, 12.7], "RPBE": [-1.6, 0.0, 13.0, 13.1, 13.1], "bonds_at_the_saddle": "Mo–N 2.71 Å", "log10_prefactor": 12.9}, {"step": "Mo(N(CH3)2)2* → Mo(N(CH3)2)* + N(CH3)2*", "rev-vdW-DF2": [-0.42, 0.38, 8.5, 9.2, 9.7], "r²SCAN+rVV10": [-0.48, 0.39, 8.4, 9.2, 9.7], "optB88-vdW": [-0.43, 0.37, 8.6, 9.3, 9.8], "RPBE": [-0.8, 0.37, 8.6, 9.3, 9.8], "bonds_at_the_saddle": "Mo–N 2.56 Å", "log10_prefactor": 12.6}, {"step": "Mo(N(CH3)2)* → Mo* + N(CH3)2*", "rev-vdW-DF2": [-0.37, 0.35, 9.1, 9.7, 10.2], "r²SCAN+rVV10": [-0.36, 0.35, 9.0, 9.7, 10.1], "optB88-vdW": [-0.38, 0.35, 9.0, 9.7, 10.2], "RPBE": [-0.37, 0.43, 8.3, 9.0, 9.6], "bonds_at_the_saddle": "Mo–N 2.53 Å", "log10_prefactor": 12.8}, {"step": "N(CH3)2* → CH3NCH2* + H*", "times": "4", "rev-vdW-DF2": [-0.34, 0.49, 8.8, 9.5, 10.0], "r²SCAN+rVV10": [-0.45, 0.48, 9.0, 9.6, 10.1], "optB88-vdW": [-0.24, 0.56, 8.0, 8.9, 9.5], "RPBE": [-0.16, 0.57, 7.9, 8.8, 9.4], "bonds_at_the_saddle": "C–H 1.56 Å", "log10_prefactor": 13.8}, {"step": "CH3NCH2* → CH3NCH* + H*", "times": "4", "rev-vdW-DF2": [-0.47, 0.46, 9.3, 10.0, 10.5], "r²SCAN+rVV10": [-0.57, 0.52, 8.7, 9.5, 10.1], "optB88-vdW": [-0.45, 0.49, 9.1, 9.8, 10.3], "RPBE": [-0.41, 0.46, 9.4, 10.1, 10.6], "bonds_at_the_saddle": "C–H 1.51 Å", "log10_prefactor": 14.1}, {"step": "CH3NCH* → CH3NC* + H*", "times": "4", "rev-vdW-DF2": [-0.43, 0.51, 9.2, 9.9, 10.5], "r²SCAN+rVV10": [-0.47, 0.58, 8.6, 9.4, 10.0], "optB88-vdW": [-0.44, 0.56, 8.7, 9.5, 10.1], "RPBE": [-0.43, 0.58, 8.5, 9.3, 10.0], "bonds_at_the_saddle": "C–H 1.48 Å", "log10_prefactor": 14.4}, {"step": "CH3NC* → CH3N* + C*", "times": "4", "rev-vdW-DF2": [-0.62, 0.8, 4.9, 6.3, 7.3], "r²SCAN+rVV10": [-0.72, 0.84, 4.5, 6.0, 7.1], "optB88-vdW": [-0.63, 0.8, 4.9, 6.3, 7.3], "RPBE": [-0.6, 0.84, 4.5, 6.0, 7.1], "bonds_at_the_saddle": "C–N 1.98 Å", "log10_prefactor": 13.4}, {"step": "CH3N* → CH2N* + H*", "times": "4", "rev-vdW-DF2": [-0.59, 0.46, 8.6, 9.2, 9.7], "r²SCAN+rVV10": [-0.7, 0.48, 8.4, 9.1, 9.5], "optB88-vdW": [-0.48, 0.54, 7.8, 8.5, 9.1], "RPBE": [-0.28, 0.62, 6.9, 7.8, 8.4], "bonds_at_the_saddle": "C–H 1.59 Å", "log10_prefactor": 13.3}, {"step": "CH2N* → HCN* + H*", "times": "4", "rev-vdW-DF2": [-0.39, 0.65, 7.8, 8.8, 9.5], "r²SCAN+rVV10": [-0.5, 0.7, 7.2, 8.3, 9.1], "optB88-vdW": [-0.4, 0.72, 7.1, 8.2, 9.0], "RPBE": [-0.55, 0.71, 7.2, 8.3, 9.1], "bonds_at_the_saddle": "C–H 1.57 Å", "log10_prefactor": 14.5}, {"step": "HCN* → CN* + H*", "times": "4", "rev-vdW-DF2": [-0.42, 0.55, 9.0, 9.8, 10.3], "r²SCAN+rVV10": [-0.51, 0.55, 9.0, 9.8, 10.3], "optB88-vdW": [-0.43, 0.61, 8.3, 9.2, 9.9], "RPBE": [-0.35, 0.68, 7.5, 8.6, 9.3], "bonds_at_the_saddle": "C–H 1.46 Å", "log10_prefactor": 14.6}, {"step": "CN* → C* + N*", "times": "4", "rev-vdW-DF2": [-0.22, 1.1, 1.3, 3.3, 4.7], "r²SCAN+rVV10": [-0.23, 1.22, 0.1, 2.3, 3.9], "optB88-vdW": [-0.23, 1.1, 1.4, 3.4, 4.8], "RPBE": [-0.24, 1.14, 1.0, 3.0, 4.5], "bonds_at_the_saddle": "C–N 2.05 Å", "log10_prefactor": 13.0}, {"step": "2 H* → H2*", "times": "12", "rev-vdW-DF2": [1.09, 1.13, 1.6, 3.8, 5.3], "r²SCAN+rVV10": [1.22, 1.23, 0.1, 2.6, 4.3], "optB88-vdW": [1.1, 1.15, 1.4, 3.6, 5.1], "RPBE": [1.1, 1.13, 1.5, 3.7, 5.2], "bonds_at_the_saddle": "H–H 1.11 Å", "log10_prefactor": 13.7}, {"step": "H2* → H2(g)", "times": "12", "rev-vdW-DF2": [0.44, 0.44, 10.3, 11.0, 11.5], "r²SCAN+rVV10": [0.57, 0.57, 8.9, 9.9, 10.5], "optB88-vdW": [0.41, 0.41, 10.6, 11.3, 11.8], "RPBE": [0.27, 0.27, 12.1, 12.5, 12.8], "log10_prefactor": 14.9}, {"step": "2 N* → N2*", "times": "2", "rev-vdW-DF2": [1.49, 1.7, -5.1, -2.0, 0.3], "r²SCAN+rVV10": [1.68, 1.91, -7.3, -3.8, -1.3], "optB88-vdW": [1.53, 1.74, -5.5, -2.3, 0.0], "RPBE": [1.61, 1.84, -6.6, -3.2, -0.8], "bonds_at_the_saddle": "N–N 1.72 Å", "log10_prefactor": 13.0}, {"step": "N2* → N2(g)", "times": "2", "rev-vdW-DF2": [1.91, 1.91, -3.3, 0.2, 2.6], "r²SCAN+rVV10": [2.03, 2.03, -4.6, -0.9, 1.7], "optB88-vdW": [1.79, 1.79, -2.1, 1.2, 3.5], "RPBE": [0.99, 0.99, 6.4, 8.2, 9.5], "log10_prefactor": 17.0}, {"step": "Mo* → Mo(s)", "reaction_energy_eV": {"rev-vdW-DF2": -0.52, "r²SCAN+rVV10": -0.58, "optB88-vdW": -0.5, "RPBE": -0.5}}]}, {"dose": "O2", "sum": "8 O2(g) + 8 C* → 8 CO2(g)", "steps": [{"step": "O2(g) → O2*", "times": "8", "rev-vdW-DF2": [-3.82, 0.0, 5.2, 5.1, 5.1], "r²SCAN+rVV10": [-3.92, 0.0, 5.2, 5.1, 5.1], "optB88-vdW": [-3.86, 0.0, 5.2, 5.1, 5.1], "RPBE": [-3.13, 0.0, 5.2, 5.1, 5.1]}, {"step": "O2* → 2 O*, with no saddle by assumption", "times": "8", "note": "Many starts of O2* fell apart as they relaxed on the learned potential PET-MAD, so the simulation lets it split and rejoin with no saddle, beside any path that has one. DFT didn't test that.", "reaction_energy_eV": {"rev-vdW-DF2": -4.68, "r²SCAN+rVV10": -4.94, "optB88-vdW": -4.68, "RPBE": -4.44}}, {"step": "C* + O* → CO*", "times": "8", "rev-vdW-DF2": [1.35, 1.9, -6.9, -3.4, -0.9], "r²SCAN+rVV10": [1.5, 2.06, -8.6, -4.8, -2.1], "optB88-vdW": [1.36, 1.9, -6.9, -3.4, -0.9], "RPBE": [1.21, 1.83, -6.2, -2.8, -0.4], "bonds_at_the_saddle": "C–O 1.81 Å", "log10_prefactor": 13.3}, {"step": "CO* + O* → CO2*", "times": "8", "rev-vdW-DF2": [1.21, 1.62, -5.1, -2.0, 0.1], "r²SCAN+rVV10": [1.28, 1.73, -6.2, -3.0, -0.7], "optB88-vdW": [1.2, 1.6, -4.9, -1.9, 0.2], "RPBE": [1.24, 1.69, -5.8, -2.6, -0.4], "bonds_at_the_saddle": "C–O 1.65 Å", "log10_prefactor": 12.2}, {"step": "CO2* → CO2(g)", "times": "8", "rev-vdW-DF2": [2.07, 2.07, -5.6, -1.8, 0.9], "r²SCAN+rVV10": [2.34, 2.34, -8.4, -4.1, -1.1], "optB88-vdW": [2.05, 2.05, -5.3, -1.5, 1.1], "RPBE": [1.08, 1.08, 5.0, 7.0, 8.3], "log10_prefactor": 16.5}]}]}, "competing_reactions": {"fastest_steps_of_each_reactant_and_ligand": {"Mo(N(CH3)2)4*": [{"step": "Mo(N(CH3)2)4* → Mo(N(CH3)2)3* + N(CH3)2*", "values": "as above"}, {"step": "Mo(N(CH3)2)4* → Mo(CH3NCH2)(N(CH3)2)3* + H*", "rev-vdW-DF2": [-0.79, 0.48, 9.2, 9.8, 10.4], "r²SCAN+rVV10": [-0.91, 0.54, 8.6, 9.4, 10.0], "optB88-vdW": [-0.81, 0.52, 8.8, 9.5, 10.1], "RPBE": [-1.17, 0.57, 8.2, 9.1, 9.7], "bonds_at_the_saddle": "C–H 1.45 Å", "log10_prefactor": 14.1}, {"step": "Mo(N(CH3)2)4* + O* → Mo(CH3NCH2)(N(CH3)2)3* + OH*", "rev-vdW-DF2": [-0.01, 0.99, 4.0, 5.7, 6.9], "r²SCAN+rVV10": [-0.05, 1.08, 3.0, 4.9, 6.2], "optB88-vdW": [-0.03, 0.95, 4.4, 6.1, 7.2], "RPBE": [-0.51, 0.64, 7.8, 8.8, 9.6], "bonds_at_the_saddle": "C–H 1.49 Å, H–O 1.17 Å", "log10_prefactor": 14.4}, {"step": "Mo(N(CH3)2)4* → Mo(N(CH3)2)4(g)", "rev-vdW-DF2": [4.31, 4.31, -23.7, -15.8, -10.2], "r²SCAN+rVV10": [4.8, 4.8, -28.9, -20.0, -13.8], "optB88-vdW": [4.26, 4.26, -23.2, -15.3, -9.8], "RPBE": [0.95, 0.95, 12.1, 13.1, 13.1], "log10_prefactor": 22.2}], "O2*": [{"step": "O2* → 2 O*", "note": "Its lowest proposed path had no saddle. Any further barrier is the height of a pose on that path over the lowest one.", "rev-vdW-DF2": [-4.68, 0.0, 13.0, 13.1, 13.1], "r²SCAN+rVV10": [-4.94, 0.0, 13.0, 13.1, 13.1], "optB88-vdW": [-4.68, 0.0, 13.0, 13.1, 13.1], "RPBE": [-4.44, 0.0, 13.0, 13.1, 13.1], "log10_prefactor": 13.1}, {"step": "O2* → O2(g)", "rev-vdW-DF2": [3.82, 3.82, -23.7, -16.7, -11.8], "r²SCAN+rVV10": [3.92, 3.92, -24.7, -17.6, -12.6], "optB88-vdW": [3.86, 3.86, -24.1, -17.1, -12.1], "RPBE": [3.13, 3.13, -16.4, -10.7, -6.7], "log10_prefactor": 16.9}], "N(CH3)2*": [{"step": "N(CH3)2* → CH3NCH2* + H*", "values": "as above"}]}, "the_precursor_alone": {"about": "One dose and purge of the precursor on the clean face at 400 °C, in rev-vdW-DF2's simulation.", "gases_given_off_less_taken_up_per_nm2": {"H2(g)": 13, "N2(g)": 1.8, "Mo(N(CH3)2)4(g)": -1.1, "CH3NCH2(g)": 0.16}, "left_on_each_nm2": {"C*": 6.6, "C2*": 1.0, "N*": 0.73}, "one_of_its_routes": "Mo(N(CH3)2)4(g) → Mo(s) + 12 H2(g) + 2 N2(g) + 8 C*", "steps": [{"step": "Mo(N(CH3)2)4(g) → Mo(N(CH3)2)4*", "values": "as above"}, {"step": "Mo(N(CH3)2)4* → Mo(N(CH3)2)3* + N(CH3)2*", "values": "as above"}, {"step": "Mo(N(CH3)2)3* → Mo(N(CH3)2)2* + N(CH3)2*", "values": "as above"}, {"step": "Mo(N(CH3)2)2* → Mo(N(CH3)2)* + N(CH3)2*", "values": "as above"}, {"step": "Mo(N(CH3)2)* → Mo* + N(CH3)2*", "values": "as above"}, {"step": "N(CH3)2* → CH3NCH2* + H*", "times": "4", "values": "as above"}, {"step": "CH3NCH2* → CH3NCH* + H*", "times": "4", "values": "as above"}, {"step": "CH3NCH* → CH3NC* + H*", "times": "4", "values": "as above"}, {"step": "CH3NC* → CH3N* + C*", "times": "4", "values": "as above"}, {"step": "CH3N* → CH2N* + H*", "times": "4", "values": "as above"}, {"step": "CH2N* → HCN* + H*", "times": "4", "values": "as above"}, {"step": "HCN* → CN* + H*", "times": "4", "values": "as above"}, {"step": "CN* → C* + N*", "times": "4", "values": "as above"}, {"step": "2 H* → H2*", "times": "12", "values": "as above"}, {"step": "H2* → H2(g)", "times": "12", "values": "as above"}, {"step": "2 N* → N2*", "times": "2", "values": "as above"}, {"step": "N2* → N2(g)", "times": "2", "values": "as above"}, {"step": "Mo* → Mo(s)", "values": "as above"}]}, "by_thermodynamics": {"about": "Each reactant's most favourable overall reaction by itself or with the film, whatever its rate, among the calculated solids and this network's gases, by rev-vdW-DF2's free energy at 300 °C.", "Mo(N(CH3)2)4": {"reaction": "23 Mo(s) + Mo(N(CH3)2)4(g) → 8 Mo2C(s) + 4 Mo2N(s) + 12 H2(g)", "electronic energy, and free energy at 200, 300 and 400 °C with each gas at 1 bar, in eV": {"rev-vdW-DF2": [-6.61, -15.47, -16.73, -18.03], "r²SCAN+rVV10": [-4.98, -13.84, -15.09, -16.4], "optB88-vdW": [-6.14, -14.99, -16.25, -17.55], "RPBE": [-2.38, -11.24, -12.49, -13.79]}, "agreement": "The functionals agree on the sign at 300 °C, where they differ by up to 4.24 eV, or 28% of its mean size."}, "O2": {"reaction": "Mo(s) + O2(g) → MoO2(s)", "electronic energy, and free energy at 200, 300 and 400 °C with each gas at 1 bar, in eV": {"rev-vdW-DF2": [-6.27, -5.32, -5.13, -4.94], "r²SCAN+rVV10": [-6.48, -5.53, -5.34, -5.15], "optB88-vdW": [-6.56, -5.61, -5.42, -5.23], "RPBE": [-5.19, -4.23, -4.04, -3.86]}, "agreement": "The functionals agree on the sign at 300 °C, where they differ by up to 1.38 eV, or 28% of its mean size."}}, "decomposition_in_the_gas": {"method": "Single points in Gaussian bases in our DFT code, on PBE0-D3(BJ) structures, for the single steps that a search with the learned potential OrbMol-v2 found likeliest. Saddles have transition-state theory's rates, and bonds that break without one a ceiling, from rejoining at every collision. The rates are for 10 Pa of the vapour in 100 Pa of N2, and are forward ones alone, so less is lost where the products rejoin. Surfaces, chains and routes of several steps aren't counted, and can be far faster. Against 5 measured rates of silanes' and aluminium alkyls' eliminations at high pressure, the rates were off by a mean factor of 18.1 in ωB97M-V, 19.8 in PBE0-D3(BJ) and 86.0 in r²SCAN-D4. As free-energy barriers, in ωB97M-V, 8 differences between them of over 0.2 eV (0.68 on average) were 29% off, and 100% had the right sign. So ωB97M-V missed our pass mark (tenfold, with differences under 50% off and 85% right in sign). No transition metal's rate was checked, nor the slowing at low pressure. These rates aren't in the simulation.", "Mo(N(CH3)2)4": {"fastest_at_400_°C": "Mo(N(CH3)2)4 → Mo(N(CH3)2)3(CH3N) + CH3", "log10 of a ceiling on the calculated channels' forward rate per second at 200, 300 and 400 °C": {"ωB97M-V": [-1.0, 2.5, 5.1], "PBE0-D3(BJ)": [0.7, 4.1, 6.2], "r²SCAN-D4": [4.8, 6.6, 6.8], "ωB97M(2)": [0.7, 4.1, 6.2]}}, "O2": {"fastest_at_400_°C": "O2 → 2 O", "log10 of a ceiling on the calculated channels' forward rate per second at 200, 300 and 400 °C": {"ωB97M-V": [-48.3, -38.7, -32.0], "PBE0-D3(BJ)": [-49.1, -39.4, -32.5], "r²SCAN-D4": [-51.4, -41.2, -34.1], "ωB97M(2)": [-47.9, -38.4, -31.7], "CCSD(T)": [-45.8, -36.6, -30.2]}}}}, "simulated_growth": {"about": "Simulated every 25 °C. Growth is the metal's atoms a nm² in the last cycle, and counts from 0.15. It's unlimited, as in chemical vapour deposition, if it's over 30 or if a dose of the precursor by itself still deposits over a quarter as much after 200 to 1,900 s of it, on the shared steps, which lack any traps or routes that this cycle's add. That deposit may then still be changing, by tenfold or more. What one reactant deposits otherwise is named at about that share, and etching is a net loss of the metal. Such rates assume an endless supply of gas. Self-limited growth needn't be saturated, since the cycle may clear the residues that stop a reactant by itself. A window is where growth is self-limited, the metal's share of the deposit is within 9 at.% of the film's, the precursor doesn't go on depositing with its residues, and no foreign solid is named. One is named only if it's favoured at the end of every dose (in unlimited growth, of the precursor's), among the elements and the incomplete set of compounds, nearly all binary, that were calculated. The face also has to hold over one atom a nm² of each of its foreign elements, even if only in whole ligands, so a solid may be favoured within a window too. Of several, the one that gains most for each of its atoms is named, though another may be more stable. All four functionals put every checked deposition from a halide, a carbonyl or RuO4 too far uphill, by about half of its enthalpy's mean size, so a lack of growth, or etching, may be false even where they agree.", "doubt": "With O2 or O3 alone, all 12 checked published processes of Co, Cu, Ni and W gave oxides, which can't grow in these cycles, so the growth of metallic Mo is probably false. In the model all sites are alike, and each fragment and top has the best place that was found, so on this face every site can act as the step's edge, and the terraces have no paths of their own. The precursor's carbon has no sink in the model's main runs, so any that stays shuts the face, and limits the growth by assumption. A lack of deposition by the precursor alone, or a window's upper end, is therefore no sign that it's stable. In the other limit, if its carbon can also become graphite with no barrier, which may be too easy, the precursor alone first goes on depositing at 300 °C in rev-vdW-DF2. Only bare C atoms and chains become graphite, so any other fragments can jam the face, and delay that by over 100 K. Near or below the simulated amounts of C* and O*, DFT's layers rebuild the face or react, so their saturation is unsure, and a real face may go on reacting. Whether rev-vdW-DF2 has a window rests on which adsorbates are assumed to crowd each other.", "rev-vdW-DF2": {"outcomes": {"50 to 325 °C": "no growth of Mo, with solid MoO2 favoured", "350 to 650 °C": "self-limited growth"}, "°C": [100, 150, 200, 250, 300, 350, 400], "Mo in a cycle": [0, 0, 0, 0, 0, 1.2, 1.7], "Mo from the precursor alone, with no sink for its carbon": [0, 0, 0, 0, 0.0058, 0, 0], "Mo from the precursor alone, if its residues can form solids, and its carbon graphite, with no barrier": [0, 0, 0, 0.085, 0.35, 1.7, 6.3], "C left in broken ligands by its first dose": [8.8, 8.4, 7.7, 7.0, 6.6, 7.2, 8.6], "at_325_°C_where_the_cycles_give_no_growth": {"left_on_each_nm2": {"O*": 22, "MoO(N(CH3)2)*": 2.8}, "most_limiting_step": "The face is still slowly filling with C, of which the doses remove less than they bring."}}, "r²SCAN+rVV10": {"outcomes": {"50 to 325 °C": "no growth of Mo, with solid MoO2 favoured", "350 to 375 °C": "self-limited growth, with solid MoO2 favoured", "400 to 650 °C": "self-limited growth"}, "°C": [100, 150, 200, 250, 300, 350, 400], "Mo in a cycle": [0, 0, 0, 0, 0, 0.56, 1.6], "Mo from the precursor alone, with no sink for its carbon": [0, 0, 0, 0, 0, 0, 0], "Mo from the precursor alone, if its residues can form solids, and its carbon graphite, with no barrier": [0, 0, 0.0085, 0.013, 0.19, 0.8, 3.7], "C left in broken ligands by its first dose": [9.2, 9.1, 8.7, 7.8, 7.3, 6.9, 8.0], "at_325_°C_where_the_cycles_give_no_growth": {"left_on_each_nm2": {"O*": 22, "MoO(N(CH3)2)*": 2.7, "N*": 0.28, "NO*": 0.24}, "most_limiting_step": "The face is still slowly filling with C, of which the doses remove less than they bring."}}, "optB88-vdW": {"outcomes": {"50 to 325 °C": "no growth of Mo, with solid MoO2 favoured", "350 °C": "self-limited growth, with solid MoO2 favoured", "375 to 650 °C": "self-limited growth"}, "°C": [100, 150, 200, 250, 300, 350, 400], "Mo in a cycle": [0, 0, 0, 0, 0, 0.84, 1.7], "Mo from the precursor alone, with no sink for its carbon": [0, 0, 0, 0, 0.016, 0.0066, 0], "Mo from the precursor alone, if its residues can form solids, and its carbon graphite, with no barrier": [0, 0.0097, 0, 0.044, 0.21, 1.2, 5.7], "C left in broken ligands by its first dose": [8.6, 8.3, 7.6, 6.7, 6.5, 6.7, 8.0], "at_325_°C_where_the_cycles_give_no_growth": {"left_on_each_nm2": {"O*": 22, "MoO(N(CH3)2)*": 2.8, "N*": 0.095}, "most_limiting_step": "The face is still slowly filling with C, of which the doses remove less than they bring."}}, "RPBE": {"outcomes": {"50 to 525 °C": "no growth of Mo, with solid Mo4O11 favoured", "550 °C": "self-limited growth, with solid Mo4O11 favoured", "575 to 650 °C": "etching"}, "°C": [100, 150, 200, 250, 300, 350, 400], "Mo in a cycle": [0, 0, 0, 0, 0, 0, 0], "Mo from the precursor alone, with no sink for its carbon": [0, 0, 0, 0, 0, 0, 0], "Mo from the precursor alone, if its residues can form solids, and its carbon graphite, with no barrier": [0, 0, 0, 0, 0, 0, 0], "C left in broken ligands by its first dose": [5.4, 5.2, 4.9, 4.8, 4.6, 4.5, 4.4], "at_400_°C_where_the_cycles_give_no_growth": {"left_on_each_nm2": {"O*": 22, "N*": 5.0, "MoO(N(CH3)2)*": 0.18}, "most_limiting_step": "Mo(N(CH3)2)* → Mo* + N(CH3)2*, in the dose and purge of Mo(N(CH3)2)4. Its barrier on the bare face is 0.43 eV. Made ten times faster both ways, it raises the growth a few cycles later from 1.3e-06 to 8.9e-06, the most of 40 tried that pile up no residue. Over the last 20 of 200 more cycles the mean growth is 1.5e-05 with that haste, and 2.2e-06 without. It makes a bare adatom, which real growth may not need."}}, "rev-vdW-DF2, if every adsorbate crowds every other": {"50 °C": "no growth of Mo, with solid MoO2 favoured; the precursor by itself deposits more if its residues can form Mo2C", "75 to 100 °C": "no growth of Mo, with solid C favoured; the precursor by itself deposits more if its residues can form Mo2C", "125 °C": "no growth of Mo, with solid C favoured; the precursor by itself deposits more if its residues can form MoC", "150 to 225 °C": "no growth of Mo, with solid C favoured; the precursor by itself deposits more if its residues can form Mo2C", "250 °C": "no growth of Mo, with solid MoO2 favoured; the precursor by itself deposits more if its residues can form Mo2C", "275 to 650 °C": "no growth of Mo, with solid MoO2 favoured; the precursor by itself deposits more if its residues can form MoC"}}, "one_simulated_cycle": {"about": "Cycle 11 of rev-vdW-DF2's simulation at 375 °C, on each nm². Only the largest amounts are given.", "doses": [{"dose": "Mo(N(CH3)2)4", "gases_given_off_less_taken_up": {"H2(g)": 18, "N2(g)": 2.9, "CO2(g)": 2.9, "CO(g)": 2.6, "Mo(N(CH3)2)4(g)": -1.5, "CH3NCH2(g)": 0.2}, "left_after_its_purge": {"O*": 13, "C*": 5.2, "N*": 2.7, "C2*": 0.52, "MoO2*": 0.19}}, {"dose": "O2", "gases_given_off_less_taken_up": {"O2(g)": -10, "CO2(g)": 6.2}, "left_after_its_purge": {"O*": 21, "N*": 2.7, "MoO3*": 0.19}}]}, "simulated_window_up_to_400_°C": {"rev-vdW-DF2": "350 to 400 °C", "r²SCAN+rVV10": "400 °C", "optB88-vdW": "375 to 400 °C", "RPBE": "none", "agreement": "The functionals disagree on whether there is one.", "rev-vdW-DF2, if every adsorbate crowds every other": "none", "what the precursor's own deposition leaves of each window if its carbon can also become graphite with no barrier": {"rev-vdW-DF2": "none", "r²SCAN+rVV10": "none", "optB88-vdW": "none"}, "caveat": "Within rev-vdW-DF2's window, a long dose of the precursor by itself favours solid MoC. It might go on decomposing on that solid, which the model can't show, so a real window may end far lower.", "solids_within_a_cycle": "At 375 °C rev-vdW-DF2 favours solid MoC after Mo(N(CH3)2)4, by 0.31 eV an atom; and MoO2 after O2, by 1.53 eV an atom. The model keeps such atoms on top, for another dose to remove, so a real film may be less pure, or that solid.", "self-limited growth, without the window's other conditions": {"rev-vdW-DF2": "350 to 400 °C", "r²SCAN+rVV10": "350 to 400 °C", "optB88-vdW": "350 to 400 °C", "RPBE": "none"}}}